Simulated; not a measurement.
{"formula": "Fe3Co", "space_group": "Fm-3m", "property": "magnetic ground state among collinear orders", "method": {"name": "r²SCAN", "program": "dft", "known_error": "On metals of V to Ni other than oxides and halides in our tests, it told rightly whether a magnet has a net moment or is an antiferromagnet in 82 of 96, made strong magnets' net moments 14% too large on average, and gave moments to 13 of 22 that have no magnetic order. Its competing phases and elements may have used one too. Put on one zero, their energies agreed within 0.13 meV per atom in nine of ten, but about one magnetic run in fifty ended in another state."}, "notes": ["The moments are spins alone, and a site's is that within a sphere whose radius is about 0.4 of its atom's shortest bond.", "A label such as Fe1 counts that element's sites, in the structure's order.", "Moments that are too large can reverse the polarisation's sign, as they do in iron.", "r²SCAN puts the magnetic metals Cr, Fe and Co too low in energy beside many of their compounds, so one that has been made can seem unstable, most of all where that element is among its competing phases.", "In our tests r²SCAN made most magnetic metals' net moments too large, a few by over half. A weak moment can be several times too large, and even a large one may not be real."], "caution": "Some of these results are doubtful; see the notes after them.", "values": {"magnetic_order": "ferromagnetic", "kind_of_order_is_decided_in_this_method": true, "net_moment_μB_per_formula_unit": 9.73, "magnetisation_T": 2.48, "site_moments_μB": {"Fe1": 2.62, "Fe2": 2.87, "Co": 1.95}, "spin_polarisation_at_fermi_level_percent": -21, "list_of_orders": [{"order": "parallel spins", "energy_meV_per_magnetic_atom": 0}, {"order": "spins opposed in 1/4 of the Fe1–Fe2 pairs at 2.46 Å, 1/4 of the Co–Fe2 pairs at 2.46 Å and 1/3 of the Co–Fe1 pairs at 2.84 Å", "energy_meV_per_magnetic_atom": 230}, {"order": "spins opposed in 1/4 of the Fe1–Fe2 pairs at 2.46 Å, half of the Co–Fe2 pairs at 2.46 Å and half of the Co–Fe1 pairs at 2.84 Å (1.5 μB on Co)", "energy_meV_per_magnetic_atom": 310}, {"order": "spins opposed in all of the Fe1–Fe2 pairs at 2.46 Å, none of the Co–Fe2 pairs at 2.46 Å and all of the Co–Fe1 pairs at 2.84 Å", "energy_meV_per_magnetic_atom": 383}]}, "measured": ["Measured on Fe3Co (phase not stated): saturation magnetisation 2.504 T (298 K).", "Measured on Fe3Co (phase not stated): saturation moment per atom 2.5 μB (approximate peak value of Fe-Co alloys near this composition).", "Measured on Fe0.75Co0.25 (alloy, Im-3m): saturation moment per atom 2.45 μB (magnetization)."], "structure": {"cell": {"a": 5.676}, "sites": [["Fe", "4a", 0, 0, 0], ["Fe", "8c", 0.25, 0.25, 0.25], ["Co", "4b", 0.5, 0.5, 0.5]], "relaxed_in": "r²SCAN", "starting_structure": "an ordered model of a disordered alloy, made by putting other elements into a structure from the Materials Project or the Crystallography Open Database and relaxing it with the learned potential PET-OMat"}, "ground_state": {"method": "r²SCAN", "program": "dft", "energy_above_hull_meV_per_atom": 17}, "notes_on_the_results": {"notes": ["By their coarse meshes of k-points, the list's energies can be several meV off.", "The polarisation is averaged over about 0.1 eV, and is negative since it favours the minority spin.", "Another structure of this formula, one from the Materials Project in space group P4/mmm, lies 11 meV per atom below the crystal.", "This is the lowest state found from 13 collinear starts. The list's distances and energies, per Fe or Co atom, are from rougher runs with fewer k-points, on the structure relaxed from parallel spins. With the two compared states relaxed and with the full k-points, the best other state of short period lies 290 meV per Fe or Co atom higher. An order that turns over less often, as with two layers up and two down, lies closer to parallel spins, at +215 meV per Fe or Co atom with the full k-points, but isn't counted as the best other state. The list leaves out further states, from +341 up."]}}